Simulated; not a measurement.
{"formula": "TaPt4Zn3", "space_group": "P4/mmm", "property": "electric field gradients and quadrupole couplings", "method": {"name": "r²SCAN", "program": "dft", "known_error": "These runs use's own PAW data, which differ from the ground state's."}, "notes": ["The gradients are for atoms at rest. Vzz is the tensor's principal value of largest size. A coupling is the size of eQVzz/h, for the isotope's tabulated quadrupole moment Q (Stone, IAEA, INDC(NDS)-0833, 2021). A site's number counts its element's sites in the structure's order.", "Spin–orbit coupling is left out, which can move the gradients at and beside Ta and Pt. In our tests it moved some heavy elements' by next to nothing, and Bi's in Bi₂Se₃ by over half."], "caution": "Some of these results are doubtful; see the notes after them.", "structure": {"cell": {"a": 2.847, "c": 14.476}, "sites": [["Ta", "1a", 0, 0, 0], ["Pt", "2h", 0.5, 0.5, 0.1348], ["Pt", "2h", 0.5, 0.5, 0.3791], ["Zn", "1b", 0, 0, 0.5], ["Zn", "2g", 0, 0, 0.26]], "relaxed_in": "r²SCAN", "starting_structure": "a calculated one from the Alexandria database"}, "values": {"sites": {"Ta": {"Vzz_1e21_V_per_m2": null}, "Pt1": {"Vzz_1e21_V_per_m2": 2.34, "asymmetry": 0.0, "Vzz_axis": "along c"}, "Pt2": {"Vzz_1e21_V_per_m2": 15.6, "asymmetry": 0.0, "Vzz_axis": "along c"}, "Zn1": {"Vzz_1e21_V_per_m2": -2.12, "asymmetry": 0.0, "isotope": "67Zn", "quadrupole_coupling_size_MHz": 6.25, "highest_NQR_line_MHz": 1.88}, "Zn2": {"Vzz_1e21_V_per_m2": -1.2, "asymmetry": 0.0, "isotope": "67Zn", "quadrupole_coupling_size_MHz": 3.55, "highest_NQR_line_MHz": 1.06}}}, "ground_state": {"method": "r²SCAN", "program": "dft", "energy_above_hull_meV_per_atom": 9, "magnetic_order": "none"}, "notes_on_the_results": {"notes": ["In 10²¹ V/m², Vzz comes out as +0.93 (asymmetry 0.00) at Ta. That isn't given as a value, since it changes much with the k-points.", "At Pt1, a coarser mesh of k-points changes the gradient by 8%.", "By Löwdin's projections in the DFT code, Pt1's d orbitals hold 9.04 electrons, and dxy + dx²−y² − (dxz + dyz)/2 − dz² is −0.04, with z along the axis of Vzz; Pt2's d orbitals hold 9.31 electrons, and dxy + dx²−y² − (dxz + dyz)/2 − dz² is −0.07, with z along the axis of Vzz. These counts move charge from anions to cations, so they compare only between sites with like neighbours, and to about 0.03 electron. A positive imbalance makes Vzz more positive, but uneven p orbitals, which aren't counted, often outweigh it.", "The gradient at Pt1 and Pt2 is what is left of large parts that cancel.", "At Zn1 and Zn2, a coarser mesh of k-points may change the gradient by up to a quarter, or by 0.04 × 10²¹ V/m² where it is small.", "We haven't compared a gradient at Pt1 and Pt2 with measurement, so the known error doesn't cover it."]}, "run_times": {"this_property": ["r²SCAN single point with electric field gradients (8 atoms, 3,200 k-points): 90 s on 4 vCPUs (Intel Xeon).", "r²SCAN single point with electric field gradients on a coarser k-mesh as a check (8 atoms, 1,452 k-points): 40 s on 4 vCPUs (Intel Xeon).", "r²SCAN single point (8 atoms, 864 k-points): 25 s on 4 vCPUs (AMD EPYC).", "Together these used 10 vCPU-minutes."]}}